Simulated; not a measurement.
{"material": "Mo(110) on K-ended KMgF₃(001) (cubic perovskite structure)", "family": "metal films on oxides and halides", "design": {"metal": "Mo(110)", "substrate": "KMgF3(001):K"}, "interface": "Mo(110) on K-ended KMgF₃(001) (cubic perovskite structure)", "metal_structure": "bcc", "model": "A clean film on a clean face, at 0 K. It is strained to a common cell with at least six of its atoms to a layer, and never to a smaller one or a multiple of that, even where the two lattices match, so it usually meets the face at many different sites. The work of adhesion is the work to part them, or twice the metal's surface energy if that is less. The contact angle follows from it by the Young–Dupré equation.", "method": "r²SCAN+rVV10 with PAW, in the DFT code. The learned potential PET-MAD searched for the face's reconstruction and the film's placing, and DFT relaxed the lowest that it found, with the ceramic's lower half held and the film's outer layers rigid. There is no dipole correction. Each material's crystal, the ceramic's surface energy and the metal's were calculated once beforehand, and aren't among this design's timed runs. The crystals are from the DFT code, and a surface energy whose method isn't given above is from the DFT code.", "check_against_measurements": {"summary": "The work of adhesion was compared with published wetting, mostly read at second hand (Harding 1970, Ogino 1973, Li 1992, Gladkikh 2015, and others). Nearly all is of liquid drops, whose works were divided by 0.78, the median ratio of the liquids' measured tensions to the calculated surface energies. On 46 pairs, changes were 0.73 J/m² off, against 0.84 for predicting none, but changes of substrate alone were no better than predicting none, and Fe, Co and Ni on silica came out about 1 J/m² too low. So the least change is supported only for a change of metal. A single contact angle, fitted to all pairs, does better, at 0.60. Pairs that reacted in the laboratory were left out, though some are allowed here, such as Ti on MgO. The angle was not scored, and the height and the barrier are unchecked. Three pairs that were found later, on Y₂O₃ and BaTiO₃, were missed by 0.4 to 0.6 J/m², and leave those figures nearly as they are. Only 16 of the listed crystals were compared, so the rest are unchecked, as are films of Sb, Bi and compounds.", "properties": {"work of adhesion": {"bar": "missed, with an error in a change of 0.73 J/m² where at most 0.45 was allowed, and 73% of signs right where 80% were needed", "least_change_taken_as_resolved": "0.8 J/m²"}}, "failed": {"a work of adhesion's change between two substrates": "an error in a change of 0.68 J/m², against a bar of 0.45 and 0.60 for predicting no change"}}, "warnings": ["This face's ending names its highest atoms, or an ionic crystal's highest cation, which needn't make up its whole outer plane."], "work_of_adhesion_J_per_m2": 0.31, "work_to_part_J_per_m2": 0.31, "work_to_part_before_sides_relax_J_per_m2": 0.33, "work_to_part_by_PET_MAD_J_per_m2": 0.05, "given_back_as_sides_relax_J_per_m2": {"film": 0.01, "ceramic": 0.01}, "contact_angle_degrees": 155, "metal_surface_energy_J_per_m2": 3.37, "ceramic_surface_energy_mean_of_both_faces_J_per_m2": 0.71, "first_layer_above_highest_ceramic_atom_angstrom": 3.25, "first_layer_to_nearest_ceramic_atom": {"Mo–K": {"least_angstrom": 3.52, "mean_angstrom": 3.78, "film_atoms": 9, "film_atoms_near_the_least": 5, "near_means_within_angstrom": 0.35}, "Mo–F": {"least_angstrom": 3.22, "mean_angstrom": 3.64, "film_atoms": 9, "film_atoms_near_the_least": 3, "near_means_within_angstrom": 0.35}, "Mo–Mg": {"least_angstrom": 5.2, "mean_angstrom": 5.49, "film_atoms": 9, "film_atoms_near_the_least": 5, "near_means_within_angstrom": 0.35}}, "in_the_top_angstrom_of_a_cell_of_the_bare_face": "1 F and 1 K", "area_angstrom2": 62.8, "film_principal_strains": [0.0291, -0.0297], "angle_as_laid_between_film_shortest_in_plane_bond_and_face_shortest_repeat_degrees": 0.0, "k_mesh": [3, 3, 1], "electron_barrier_with_HSE06_edges_eV": 5.04, "ceramic_HSE06_gap_on_its_mesh_eV": 9.71, "barrier_range_over_the_middle_atoms_eV": 0.11, "barrier_definition": "The bulk's HSE06 conduction edge, lined up on the electrostatic potential at the slab's middle atoms, less the slab's r²SCAN+rVV10 Fermi level. The range is the span of those atoms' line-ups. That span is between single sites of a thin, relaxed slab, and isn't the mean's error. In 173 test designs the innermost atoms alone moved the mean by at most about 0.25 eV.", "crystals": ["KMgF₃ is indexed in Pm-3m, with a = 3.962 Å, as DFT relaxed it. It started from the Crystallography Open Database's entry 9006966, which PET-MAD relaxed first."], "structure_relaxed_by_PET_MAD": {"cell_angstrom": [[7.924, 0.0, 0.0], [0.0, 7.924, 0.0], [0.0, 0.0, 31.708]], "elements": ["K", "K", "K", "K", "F", "F", "F", "F", "Mg", "Mg", "Mg", "Mg", "F", "F", "F", "F", "F", "F", "F", "F", "K", "K", "K", "K", "F", "F", "F", "F", "Mg", "Mg", "Mg", "Mg", "F", "F", "F", "F", "F", "F", "F", "F", "K", "K", "K", "K", "F", "F", "F", "F", "Mg", "Mg", "Mg", "Mg", "F", "F", "F", "F", "F", "F", "F", "F", "Mo", "Mo", "Mo", "Mo", "Mo", "Mo", "Mo", "Mo", "Mo", "Mo", "Mo", "Mo", "Mo", "Mo", "Mo", "Mo", "Mo", "Mo", "Mo", "Mo", "Mo", "Mo", "Mo", "Mo", "Mo", "Mo", "Mo", "Mo", "Mo", "Mo", "Mo", "Mo", "Mo", "Mo", "Mo", "Mo"], "positions_angstrom": [[0.01, 0.018, 15.456], [0.01, 3.967, 15.437], [3.986, 0.0, 15.471], [3.974, 3.97, 15.45], [1.991, 5.943, 15.468], [1.986, 1.994, 15.468], [5.955, 5.957, 15.474], [5.958, 1.975, 15.478], [1.989, 5.95, 13.52], [1.99, 1.986, 13.52], [5.952, 5.95, 13.52], [5.951, 1.985, 13.522], [0.007, 5.947, 13.489], [0.007, 1.986, 13.487], [3.971, 5.949, 13.492], [3.97, 1.986, 13.495], [1.987, 7.93, 13.497], [1.989, 3.967, 13.486], [5.95, 7.929, 13.49], [5.95, 3.966, 13.497], [0.004, 0.001, 11.528], [0.005, 3.964, 11.527], [3.967, 0.001, 11.531], [3.966, 3.963, 11.529], [1.983, 5.948, 11.513], [1.986, 1.982, 11.513], [5.947, 5.944, 11.513], [5.946, 1.985, 11.514], [1.981, 5.943, 9.528], [1.981, 1.981, 9.528], [5.943, 5.943, 9.528], [5.943, 1.981, 9.528], [0.0, 5.943, 9.528], [0.0, 1.981, 9.528], [3.962, 5.943, 9.528], [3.962, 1.981, 9.528], [1.981, 0.0, 9.528], [1.981, 3.962, 9.528], [5.943, 0.0, 9.528], [5.943, 3.962, 9.528], [0.0, 0.0, 7.5], [0.0, 3.962, 7.5], [3.962, 0.0, 7.5], [3.962, 3.962, 7.5], [1.981, 5.943, 7.549], [1.981, 1.981, 7.549], [5.943, 5.943, 7.549], [5.943, 1.981, 7.549], [1.981, 5.943, 5.614], [1.981, 1.981, 5.614], [5.943, 5.943, 5.614], [5.943, 1.981, 5.614], [0.0, 5.943, 5.5], [0.0, 1.981, 5.5], [3.962, 5.943, 5.5], [3.962, 1.981, 5.5], [1.981, 7.924, 5.5], [1.981, 3.962, 5.5], [5.943, 7.924, 5.5], [5.943, 3.962, 5.5], [8.852, 5.003, 19.598], [6.211, 4.124, 19.59], [11.502, 3.244, 19.607], [8.849, 7.645, 19.61], [6.212, 6.77, 19.574], [11.499, 5.889, 19.599], [8.852, 2.354, 19.586], [6.207, 9.405, 19.567], [11.501, 8.53, 19.609], [10.172, 4.122, 21.735], [7.53, 3.238, 21.73], [4.894, 2.366, 21.738], [10.174, 6.764, 21.743], [7.531, 5.882, 21.737], [4.895, 5.01, 21.736], [10.173, 9.407, 21.741], [7.53, 8.525, 21.73], [4.895, 7.65, 21.731], [8.853, 5.003, 23.985], [6.212, 4.122, 23.985], [11.495, 3.242, 23.985], [8.853, 7.644, 23.985], [6.212, 6.764, 23.985], [11.495, 5.883, 23.985], [8.853, 2.361, 23.985], [6.212, 9.405, 23.985], [11.495, 8.525, 23.985], [10.174, 4.122, 26.208], [7.533, 3.242, 26.208], [4.891, 2.361, 26.208], [10.174, 6.764, 26.208], [7.533, 5.883, 26.208], [4.891, 5.003, 26.208], [10.174, 9.405, 26.208], [7.533, 8.524, 26.208], [4.891, 7.644, 26.208]]}, "structure_relaxed_by_DFT": {"cell_angstrom": [[7.924, 0.0, 0.0], [0.0, 7.924, 0.0], [0.0, 0.0, 31.708]], "elements": ["K", "K", "K", "K", "F", "F", "F", "F", "Mg", "Mg", "Mg", "Mg", "F", "F", "F", "F", "F", "F", "F", "F", "K", "K", "K", "K", "F", "F", "F", "F", "Mg", "Mg", "Mg", "Mg", "F", "F", "F", "F", "F", "F", "F", "F", "K", "K", "K", "K", "F", "F", "F", "F", "Mg", "Mg", "Mg", "Mg", "F", "F", "F", "F", "F", "F", "F", "F", "Mo", "Mo", "Mo", "Mo", "Mo", "Mo", "Mo", "Mo", "Mo", "Mo", "Mo", "Mo", "Mo", "Mo", "Mo", "Mo", "Mo", "Mo", "Mo", "Mo", "Mo", "Mo", "Mo", "Mo", "Mo", "Mo", "Mo", "Mo", "Mo", "Mo", "Mo", "Mo", "Mo", "Mo", "Mo", "Mo"], "positions_angstrom": [[0.009, 0.001, 15.349], [0.006, 3.962, 15.346], [3.958, -0.002, 15.358], [3.95, 3.965, 15.358], [1.978, 5.923, 15.467], [1.947, 2.003, 15.47], [5.952, 5.977, 15.501], [5.973, 1.949, 15.513], [1.981, 5.942, 13.496], [1.978, 1.983, 13.498], [5.944, 5.947, 13.512], [5.945, 1.978, 13.516], [-0.002, 5.943, 13.468], [-0.004, 1.982, 13.46], [3.965, 5.943, 13.479], [3.964, 1.982, 13.494], [1.984, 7.925, 13.472], [1.983, 3.962, 13.453], [5.941, 7.926, 13.472], [5.94, 3.962, 13.503], [-0.002, 0.0, 11.492], [-0.002, 3.962, 11.492], [3.964, 0.001, 11.494], [3.965, 3.962, 11.494], [1.983, 5.947, 11.507], [1.987, 1.977, 11.508], [5.942, 5.938, 11.514], [5.936, 1.987, 11.515], [1.981, 5.943, 9.528], [1.981, 1.981, 9.528], [5.943, 5.943, 9.528], [5.943, 1.981, 9.528], [0.0, 5.943, 9.528], [0.0, 1.981, 9.528], [3.962, 5.943, 9.528], [3.962, 1.981, 9.528], [1.981, 0.0, 9.528], [1.981, 3.962, 9.528], [5.943, 0.0, 9.528], [5.943, 3.962, 9.528], [0.0, 0.0, 7.5], [0.0, 3.962, 7.5], [3.962, 0.0, 7.5], [3.962, 3.962, 7.5], [1.981, 5.943, 7.549], [1.981, 1.981, 7.549], [5.943, 5.943, 7.549], [5.943, 1.981, 7.549], [1.981, 5.943, 5.614], [1.981, 1.981, 5.614], [5.943, 5.943, 5.614], [5.943, 1.981, 5.614], [0.0, 5.943, 5.5], [0.0, 1.981, 5.5], [3.962, 5.943, 5.5], [3.962, 1.981, 5.5], [1.981, 7.924, 5.5], [1.981, 3.962, 5.5], [5.943, 7.924, 5.5], [5.943, 3.962, 5.5], [8.864, 5.004, 18.767], [6.207, 4.128, 18.773], [11.496, 3.246, 18.797], [8.863, 7.642, 18.788], [6.213, 6.769, 18.717], [11.484, 5.891, 18.776], [8.876, 2.351, 18.745], [6.198, 9.413, 18.691], [11.488, 8.535, 18.801], [10.171, 4.124, 20.907], [7.533, 3.241, 20.884], [4.898, 2.365, 20.903], [10.175, 6.765, 20.915], [7.533, 5.887, 20.896], [4.895, 5.011, 20.9], [10.173, 9.41, 20.915], [7.526, 8.527, 20.883], [4.901, 7.652, 20.89], [8.854, 5.006, 23.137], [6.213, 4.126, 23.137], [11.496, 3.245, 23.137], [8.854, 7.648, 23.137], [6.213, 6.767, 23.137], [11.496, 5.887, 23.137], [8.854, 2.365, 23.137], [6.213, 9.409, 23.137], [11.496, 8.528, 23.137], [10.175, 4.126, 25.36], [7.534, 3.245, 25.36], [4.892, 2.365, 25.36], [10.175, 6.767, 25.36], [7.534, 5.887, 25.36], [4.892, 5.006, 25.36], [10.175, 9.409, 25.36], [7.534, 8.528, 25.36], [4.892, 7.648, 25.36]]}, "run_times": ["search of a film's placings with PET-MAD (96 atoms): 87 s on 16 vCPUs (AMD EPYC).", "r²SCAN+rVV10 relaxation of a slab, 5 runs (36 to 96 atoms): 15 to 420 s each on 16 vCPUs (AMD EPYC).", "r²SCAN+rVV10 relaxation of a joined cell (96 atoms): 319 s on 16 vCPUs (AMD EPYC).", "r²SCAN+rVV10 relaxation of a bare slab, 2 runs (60 atoms): 32 to 135 s each on 16 vCPUs (AMD EPYC, Intel Xeon).", "r²SCAN+rVV10 relaxation of a bare film in the DFT code, 2 runs (36 atoms): 68 to 146 s each on 16 vCPUs (AMD EPYC, Intel Xeon).", "r²SCAN+rVV10 single point of a crystal (5 atoms): 4 s on 16 vCPUs (AMD EPYC).", "HSE06 single point of a crystal (5 atoms): 10 s on 16 vCPUs (AMD EPYC).", "r²SCAN+rVV10 single point of a joined cell (96 atoms): 43 s on 16 vCPUs (AMD EPYC)."]}